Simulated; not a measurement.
{"material": "amorphous Ge₂₆Se₄₀Te₃₄", "nominal_atomic_percent": {"Ge": 26.0, "Se": 40.0, "Te": 34.0}, "how_its_cells_were_made": "A learned potential (a NEP) cooled 6 melts of about 100 atoms (starting temperature 1200 K) at 0.7 K/ps, under 0.3 GPa, and another, PET-MAD, annealed them. VASP, in r²SCAN+rVV10 without spin, then relaxed each glass's atoms and volume at 0 K. The melts were cooled under a load, which was chosen to bring six trial glasses near their measured densities. So fast a quench leaves more disorder than a real glass has, and the composition may really crystallise or unmix.", "cell": "Number 3 of 6. One cell's values scatter about the glass's.", "atoms_in_the_cell": {"Ge": 26, "Se": 40, "Te": 34}, "structure": {"method": "A learned potential's quench, last relaxed in r²SCAN+rVV10 by our DFT code.", "cubic_cell_side_angstrom": 14.752, "positions_angstrom": {"Ge": [[0.08, 3.94, 12.53], [12.07, 6.21, 2.6], [12.53, 13.41, 10.53], [8.97, 1.81, 11.03], [6.95, 13.16, 4.12], [12.74, 6.96, 6.39], [8.59, 6.9, 12.56], [3.56, 7.18, 9.11], [1.94, 7.17, 12.27], [11.98, 2.27, 11.29], [5.03, 6.05, 2.11], [9.26, 11.67, 8.97], [2.65, 2.0, 10.3], [10.9, 8.42, 0.06], [6.93, 8.78, 10.71], [12.5, 10.18, 8.36], [10.54, 9.68, 11.66], [8.59, 5.86, 1.17], [5.01, 6.84, 5.8], [12.99, 3.33, 6.61], [4.46, 4.93, 8.9], [0.12, 0.14, 5.92], [4.13, 11.71, 12.0], [5.74, 9.66, 3.51], [0.24, 10.41, 11.06], [2.3, 13.48, 8.97]], "Se": [[11.05, 10.56, 13.88], [13.63, 3.77, 10.47], [4.56, 8.95, 10.38], [8.89, 8.2, 1.35], [10.95, 6.88, 12.97], [10.21, 9.77, 7.91], [4.84, 1.16, 10.72], [1.48, 9.45, 12.86], [8.13, 6.79, 10.21], [7.09, 5.08, 2.81], [13.91, 1.4, 7.72], [10.63, 4.68, 1.45], [12.18, 2.63, 4.52], [14.07, 4.9, 2.74], [3.16, 7.9, 6.88], [6.13, 5.3, 7.23], [14.24, 12.37, 12.04], [11.07, 6.72, 4.7], [6.19, 11.95, 13.37], [13.04, 9.09, 10.47], [3.93, 4.78, 0.38], [1.36, 6.98, 9.96], [2.38, 3.29, 12.28], [4.24, 11.1, 4.6], [12.89, 12.5, 8.29], [12.78, 8.16, 1.43], [6.81, 8.21, 5.1], [3.79, 5.67, 4.12], [7.6, 9.02, 12.99], [7.52, 5.25, 13.87], [0.03, 6.17, 13.31], [11.46, 6.6, 8.34], [10.18, 3.39, 12.35], [13.74, 9.14, 6.6], [10.29, 12.21, 11.06], [1.12, 0.18, 10.46], [2.75, 3.35, 8.29], [7.1, 10.79, 9.48], [4.07, 6.61, 13.0], [10.76, 1.05, 9.6]], "Te": [[9.45, 14.22, 4.51], [0.14, 12.37, 5.19], [1.68, 10.92, 8.91], [12.46, 11.68, 4.1], [8.77, 2.11, 5.03], [1.0, 8.38, 3.93], [5.7, 4.08, 11.03], [4.77, 13.41, 9.9], [7.6, 3.05, 9.24], [6.16, 12.1, 6.33], [9.72, 14.53, 1.58], [14.47, 1.42, 3.7], [1.58, 10.52, 2.28], [7.92, 14.54, 12.32], [8.37, 2.06, 1.02], [14.71, 5.28, 6.51], [12.73, 12.92, 1.7], [6.37, 1.31, 14.0], [3.46, 2.94, 2.33], [4.71, 12.26, 0.69], [2.24, 1.19, 0.59], [6.08, 1.66, 5.46], [5.51, 0.34, 3.14], [14.35, 10.98, 0.48], [13.04, 0.6, 12.97], [1.72, 14.15, 2.59], [8.39, 13.72, 7.7], [1.12, 6.48, 1.94], [10.92, 4.13, 8.06], [4.86, 8.5, 1.31], [7.56, 11.25, 2.43], [13.55, 2.84, 14.52], [2.69, 13.2, 13.74], [2.68, 14.42, 6.55]]}}, "density": {"method": "The volume that VASP's r²SCAN+rVV10 gave after the learned potential's quench.", "known_error": "It was about 4% under the measured density in 32 chalcogenide glasses and films.", "g_per_cm3": 4.85}, "thermal_conductivity": {"method": "Calculated by the harmonic theory of Allen and Feldman, in r²SCAN+rVV10 without spin, by our plane-wave PAW DFT code. That relaxed the cell's atoms again at its volume, to 0.003 eV/Å, and found its force constants by perturbation theory, at 300 eV and Γ. They were interpolated to 4×4×4 wavevectors. The long-ranged forces of the Born charges are left out in this cell, where the filled and empty levels at that k-point, which may be a defect's, lie within 0.5 eV, and the levels there are smeared by 0.05 eV. A mode's diffusivity sums its couplings to the others by the heat flux, and we gave that sum's delta function a Gaussian's standard deviation of 0.34 meV, which is four spacings of the lower half of the modes. The modes have Bose–Einstein statistics, and the structure is frozen at every temperature. Anharmonicity, the long free paths of sound waves, any electrons' heat and a film's interfaces are left out.", "known_error": "It usually reads low, and it failed its check on changes. For about 35 chalcogenide glasses and films at room temperature, it gave a median of about 0.75 of the measured value, and 0.6 to 1.15 for eight in ten. Most bulk selenides read about 0.7, as did Ge₂Sb₂Te₅, the best-measured film, while one laboratory's films and two Te-rich glasses mostly read high. It followed the changes among bulk Ge–Ga–Se glasses, but among like tellurides it did worse than assuming none. Other temperatures are unchecked, and many such glasses soften or crystallise below 600 K.", "at_300_k_w_per_m_k": 0.142, "along_x_y_and_z_at_300_k_w_per_m_k": [0.131, 0.154, 0.14], "by_temperature_w_per_m_k": {"100 K": 0.131, "150 K": 0.137, "200 K": 0.14, "250 K": 0.141, "300 K": 0.142, "400 K": 0.142, "500 K": 0.143, "600 K": 0.143}}, "run_times": ["r²SCAN+rVV10 relaxation, perturbation theory and Allen–Feldman sums in our DFT code (100 atoms): 1,625 s on 16 vCPUs (AMD EPYC)."]}